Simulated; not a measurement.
{"formula": "BaAg3Sn2", "space_group": "C2/m", "property": "relaxed structure and formation energy", "method": {"name": "r²SCAN", "program": "dft", "known_error": "On alloys and other crystals with few anions or none in our tests, it missed measured formation enthalpies by 0.05 eV per atom and volumes by 1.5% on average. Its competing phases and elements may have used any of our builds. Put on one zero, their energies agreed within 0.13 meV per atom in nine of ten, but about one magnetic run in fifty ended in another state."}, "notes": ["A learned potential took the relaxation's first steps, and DFT finished it. No distortion of lower symmetry was looked for, except any that an order of spins or orbitals brings, so the crystal may be unstable against one.", "The values with spin–orbit coupling rest on a further run, with no atom moved. All the others leave it out.", "The hull is built from a list of measured and predicted phases of these elements, in the same method. Most of those were relaxed by a learned potential and then loosely by DFT, which in a few left the potential's cell as it was.", "In our tests the cohesive energies of 22 transition metals missed by 0.4 eV per atom on average, and a compound carries its elements' errors in proportion.", "The states at the Fermi level are averaged over about 0.1 eV.", "A label such as Ag1 counts that element's sites, in the structure's order.", "The formation energy is relative to bcc Ba, fcc Ag and grey Sn.", "Our list of phases has no other structure of this formula, so none was compared.", "r²SCAN puts grey tin, the reference for Sn, about 0.1 eV per atom too far below white tin, the metal (against the real difference in Mehl et al., arXiv:2010.07168). So a metal's formation energy can be about 0.1 eV too high for each Sn atom, as our fit to measured intermetallics also finds, with a wide scatter. That changes its energy above the hull only where elemental Sn is a competing phase."], "structure": {"cell": {"a": 17.894, "b": 4.727, "c": 8.124, "beta": 115.11}, "sites": [["Ba", "4i", 0.1508, 0, 0.0793], ["Ag", "4i", 0.0257, 0, 0.3623], ["Ag", "4i", 0.3079, 0, 0.5404], ["Ag", "4i", 0.4109, 0, 0.3497], ["Sn", "4i", 0.1836, 0, 0.665], ["Sn", "4i", 0.4761, 0, 0.8074]], "relaxed_in": "r²SCAN", "before_relaxation": {"source": "a calculated one from the Alexandria database", "space_group": "C2/m", "cell": {"a": 17.996, "b": 4.799, "c": 8.164, "beta": 115.39}, "sites": [["Ba", "4i", 0.1517, 0, 0.0832], ["Ag", "4i", 0.0211, 0, 0.3547], ["Ag", "4i", 0.307, 0, 0.5409], ["Ag", "4i", 0.4092, 0, 0.3431], ["Sn", "4i", 0.181, 0, 0.6636], ["Sn", "4i", 0.4748, 0, 0.8065]]}}, "values": {"formation_energy_eV_per_atom": -0.297, "energy_above_hull_meV_per_atom": 62, "cohesive_energy_eV_per_atom": 3.16, "band_gap_eV": 0.0, "states_at_fermi_level_per_eV_per_atom": 0.5, "unenhanced_sommerfeld_coefficient_mJ_per_K2_per_mol_of_atoms": 1.17, "density_g_per_cm3": 7.45, "volume_Å3_per_atom": 25.93, "magnetic_order": "none", "formation_energy_with_spin_orbit_eV_per_atom": -0.297, "band_gap_with_spin_orbit_eV": 0.0, "states_at_fermi_level_with_spin_orbit_per_eV_per_atom": 0.5, "dimensions_of_bonding": 3, "is_polar": false, "nearest_neighbours_Å": {"Ag–Sn": 2.73, "Ba–Ag": 3.61}, "neighbours": {"Ba": "8 Ag at 3.61 to 4.22 Å and 7 Sn at 3.65 to 3.79 Å [1 more Sn at 4.54 Å]", "Ag1": "3 Sn (2 at 2.73 and 1 at 2.85 Å), 5 Ag (1 at 2.76, 2 at 3.10 and 2 at 3.18 Å) and 2 Ba at 3.64 and 3.83 Å [2 more Ag at 3.62 Å]", "Ag2": "4 Sn (1 at 2.81, 1 at 2.87 and 2 at 2.93 Å), 3 Ag (1 at 2.87 and 2 at 3.03 Å) and 3 Ba (1 at 3.61 and 2 at 3.71 Å) [2 more Ag at 3.62 Å]", "Ag3": "3 Sn (1 at 2.81 and 2 at 2.88 Å), 6 Ag at 2.87 to 3.18 Å and 3 Ba (2 at 3.96 and 1 at 4.22 Å) [1 more Sn at 3.39 Å]", "Sn1": "6 Ag at 2.81 to 2.93 Å and 3 Ba (1 at 3.65 and 2 at 3.67 Å) [1 more Ag at 3.66 Å]", "Sn2": "4 Ag (2 at 2.73, 1 at 2.81 and 1 at 2.87 Å), 1 Sn at 2.87 Å and 4 Ba (2 at 3.66 and 2 at 3.79 Å) [1 more Ag at 3.39 Å]"}, "lowest_mixture_of_other_formulas": [{"formula": "BaAg2Sn2", "space_group": "I4/mmm", "share_of_atoms": 0.833, "formation_energy_eV_per_atom": -0.432, "structure_is_from": "the Materials Project"}, {"formula": "Ag", "share_of_atoms": 0.167}], "energy_above_that_mixture_meV_per_atom": 62}, "notes_on_the_results": {"notes": ["No lower state came from starting with parallel or opposed spins."]}, "run_times": {"relaxation_and_ground_state": ["The learned potential PET-MAD, first guess at the structure, which DFT may not use (12 atoms): 17 s on 4 vCPUs (AMD EPYC).", "r²SCAN single point, 3 runs (12 atoms): from 30 s (135 k-points, light settings) to 54 s (36 k-points, spin-polarised) on 4 vCPUs (Intel Xeon), summing to 2.1 min.", "r²SCAN single point, 9 runs: from 8 s to 33 s (both of those: 12 atoms, 135 k-points, spin-polarised, light settings) on 16 vCPUs, summing to 2.5 min.", "r²SCAN relaxation, 2 runs (12 atoms): 18 s (135 k-points, 7 steps) and 36 s (288 k-points, 4 steps) on 16 vCPUs.", "r²SCAN single point with band energies (12 atoms, 160 k-points, bands at 204 k-points): 21 s on 16 vCPUs (AMD EPYC).", "r²SCAN single point with density of states (12 atoms, 72 k-points, 576-point k-mesh for the density of states): 15 s on 16 vCPUs (AMD EPYC).", "r²SCAN+SOC single point with density of states (12 atoms, 72 k-points, 576-point k-mesh for the density of states): 82 s on 16 vCPUs (AMD EPYC).", "Together these used 96 vCPU-minutes."]}}